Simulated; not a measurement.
{"formula": "Rb2CdPb", "space_group": "Cmcm", "property": "effective masses", "method": {"name": "r²SCAN without spin–orbit coupling or phonons, as the bare bands' conductivity masses, averaged over each edge's carriers at 300 K", "program": "The DFT code and BoltzTraP2 26.3.1", "known_error": "In our tests against HSE06 with spin–orbit coupling, r²SCAN's mean masses were 8% off for the electrons of 12 semiconductors and 13% off for the holes of nine, which were mostly too light."}, "notes": ["A carrier's mass is the harmonic mean over directions.", "The distance to the next band is the least at one k-point, among the states within 0.1 eV of the edge.", "Spin–orbit coupling on its heavy atoms can change the masses markedly.", "Coordinates of k are in the reciprocal axes of the conventional cell.", "The remaining notes are on the crystal's structure and ground state.", "Without spin–orbit coupling, the gap in r²SCAN of a compound of Pb, Bi or Po can be far wider than the real one, as it is in PbTe and Bi₂Te₃."], "values": {"electron_mass_mₑ": 0.54, "electron_masses_by_direction_mₑ": {"along c": 0.35, "along a": 0.52, "along b": 1.2}, "electron_density_of_states_mass_mₑ": 0.65, "effective_density_of_conduction_states_at_300_K_per_cm3": 1.3e+19, "conduction_bottom_at": "Γ", "distance_to_the_next_conduction_band_eV": 0.12, "hole_mass_mₑ": 1.1, "hole_masses_by_direction_mₑ": {"along a": 0.6, "along c": 1.3, "along b": 3.1}, "hole_density_of_states_mass_mₑ": 1.3, "effective_density_of_valence_states_at_300_K_per_cm3": 3.8e+19, "valence_top_at": "zone-boundary point k = (1, 0, 0)", "distance_to_the_next_valence_band_eV": 0.38}, "structure": {"cell": {"a": 11.534, "b": 8.799, "c": 6.793}, "sites": [["Rb", "8g", 0.171, 0.3527, 0.25], ["Cd", "4a", 0, 0, 0], ["Pb", "4c", 0, 0.7397, 0.25]], "relaxed_in": "r²SCAN", "starting_structure": "a calculated one, made by putting other elements into a structure from the Materials Project or the Crystallography Open Database and relaxing it with the learned potential PET-OMat"}, "ground_state": {"method": "r²SCAN", "program": "dft", "energy_above_hull_meV_per_atom": 0, "magnetic_order": "none"}, "run_times": {"this_property": ["r²SCAN single point with band energies, 3 runs (8 atoms, 72 k-points): from 9 s (bands at 1 k-point) to 26 s (bands at 65 k-points) on 4 vCPUs (Intel Xeon), summing to 53 s.", "r²SCAN single point with band energies, 4 runs (8 atoms, 72 k-points): from 7 s (bands at 320 k-points) to 18 s (bands at 255 k-points) on 16 vCPUs, summing to 54 s.", "BoltzTraP2, band interpolation and Boltzmann transport (8 atoms, 6 bands, 520 irreducible k-points): 24 s on 4 vCPUs (Intel Xeon).", "Together these used 20 vCPU-minutes."]}}